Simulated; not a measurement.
{"formula": "AlVAsO6", "space_group": "P4_2nm", "property": "altermagnetism and spin splitting", "method": {"name": "r²SCAN+U (U = 1 eV on V)", "program": "dft", "known_error": "Its classing of a given order agreed with a second analysis for all 137 antiferromagnets in our tests, and r²SCAN overstated the largest splitting by 40% in the one metal that we set against photoemission (Yang et al., arXiv:2405.12575)."}, "notes": ["A mean splitting is over a k-mesh with points where symmetry allows no splitting, which in our tests made it typically 5% too low, and can hide most of a small one.", "The remaining notes are on the crystal's structure and ground state.", "r²SCAN+U can choose the wrong magnetic order, or give one to a crystal that really has none.", "A U can give moments to a compound with one d electron that really has none, as it does the metal SrVO₃, and VO₂, whose ions really pair."], "values": {"is_altermagnet": true, "largest_spin_moment_within_a_sphere_μB": 0.81, "wave_type": "d", "mean_splitting_in_the_top_1_eV_of_filled_states_eV": 0.017, "mean_splitting_in_the_bottom_1_eV_of_empty_states_eV": 0.064, "largest_splitting_in_those_filled_states_eV": 0.131, "is_clearly_below_other_sorts_of_order": true, "best_other_order_less_best_altermagnet_meV_per_magnetic_atom": 1.7}, "structure": {"cell": {"a": 4.384, "c": 8.632}, "sites": [["Al", "2a", 0, 0, 0], ["V", "2a", 0, 0, 0.3319], ["As", "2a", 0, 0, 0.665], ["O", "4c", 0.1916, 0.1916, 0.8274], ["O", "4c", 0.1938, 0.1938, 0.5048], ["O", "4c", 0.2029, 0.2029, 0.1622]], "relaxed_in": "r²SCAN+U (U = 1 eV on V)", "starting_structure": "a calculated one from the Alexandria database"}, "ground_state": {"method": "r²SCAN+U", "program": "dft", "energy_above_hull_meV_per_atom": 0, "magnetic_order": "antiferromagnetic"}, "notes_on_the_results": {"notes": ["In the calculated order, spins are parallel out to 4.38 Å, and opposed in all of the V–V pairs at 5.31 Å and in none at 6.20 Å. The real crystal's pattern can be another.", "It is an altermagnet, of d-wave type. No translation or inversion takes one spin's atoms to the other's, but a fourfold screw rotation does. So the two spins' bands are split, with a sign that changes across two surfaces through Γ. Of the orders that were searched, the best that isn't an altermagnet lies 1.7 meV per V higher. That compares the best order of each sort on the structure and k-points of the search's rougher runs, and so leaves out what each gains by relaxing. An order that alternates from cell to cell is no altermagnet. For each of the 5 distinct ways to double the cell, the one that is most like this order was also run, with no atom moved from this order's own relaxed structure. The lowest of those, which alternates across the (001) planes, lies 3.8 meV per V higher. The energy that is given for the best other order counts the lowest of the doubled cells too.", "The splittings leave out spin–orbit coupling, and are between each band and the same band of the other spin at its k-point. The largest splitting found in the top 1 eV of the filled states is 0.13 eV, between −0.18 and −0.05 eV from the valence top, at a point near k = (0.29, 0.29, 0). Bands are paired in order of energy, which understates a splitting where they cross. Here k is in the reciprocal axes of the conventional cell."]}, "run_times": {"this_property": ["r²SCAN+U single point (18 atoms, 128 k-points, spin-polarised): 37 s on 4 vCPUs (AMD EPYC).", "r²SCAN+U single point, 5 runs (36 atoms, 64 k-points, spin-polarised): 15 to 30 s each on 16 vCPUs (AMD EPYC), summing to 2.0 min.", "Together these used 34 vCPU-minutes."]}}